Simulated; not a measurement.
{"formula": "C13H15ClN4O3", "space_group": "P1", "property": "effective masses", "method": {"name": "r²SCAN+rVV10 without spin–orbit coupling or phonons, as the bare bands' conductivity masses, averaged over each edge's carriers at 300 K", "program": "The DFT code and BoltzTraP2 26.3.1"}, "notes": ["A carrier's mass is the harmonic mean over directions.", "The distance to the next band is the least at one k-point, among the states within 0.1 eV of the edge.", "A density-of-states mass gives the effective density of states at 300 K, and can lie under the conductivity mass where a band isn't parabolic.", "Values are capped at 50 mₑ. A heavier mass is only rough, and the interpolation's noise can make it far too light.", "The remaining notes are on the crystal's structure and ground state.", "In a crystal of molecules, the gap in r²SCAN+rVV10 was typically 35 to 45% narrower than by G₀W₀ in our tests."], "structure": {"cell": {"a": 6.806, "b": 8.64, "c": 12.555, "alpha": 76.6, "beta": 79.82, "gamma": 75.87}, "sites": [["C", "1a", 0, 0, 0], ["C", "1a", 0.003, 0.0061, 0.7151], ["C", "1a", 0.0652, 0.6883, 0.2405], ["C", "1a", 0.1777, 0.7112, 0.0315], ["C", "1a", 0.2156, 0.9835, 0.0296], ["C", "1a", 0.2213, 0.4492, 0.3015], ["C", "1a", 0.2662, 0.4747, 0.1855], ["C", "1a", 0.3083, 0.2963, 0.3566], ["C", "1a", 0.3317, 0.8226, -0.0016], ["C", "1a", 0.4241, 0.7502, 0.5183], ["C", "1a", 0.4499, 0.2248, 0.1905], ["C", "1a", 0.5392, 0.5798, 0.5023], ["C", "1a", 0.552, 0.679, 0.2918], ["C", "1a", 0.5914, 0.8457, 0.5093], ["C", "1a", 0.6093, 0.5338, 0.8451], ["C", "1a", 0.6764, 0.048, 0.8451], ["C", "1a", 0.7111, 0.4295, 0.3514], ["C", "1a", 0.7348, 0.5505, 0.5575], ["C", "1a", 0.7379, 0.4721, 0.2351], ["C", "1a", 0.7517, 0.5516, 0.7388], ["C", "1a", 0.757, 0.72, 0.5684], ["C", "1a", 0.8624, 0.3523, 0.1828], ["C", "1a", 0.8977, 0.1814, 0.3513], ["C", "1a", 0.9068, 0.9911, 0.8337], ["C", "1a", 0.9771, 0.4947, 0.753], ["C", "1a", 0.9755, 0.8255, 0.0015], ["H", "1a", 0.0175, 0.5687, 0.802], ["H", "1a", 0.0707, 0.5078, 0.6724], ["H", "1a", 0.1211, 0.0613, 0.1705], ["H", "1a", 0.169, 0.9715, 0.7115], ["H", "1a", 0.2164, 0.6129, 0.9856], ["H", "1a", 0.2774, 0.088, 0.9812], ["H", "1a", 0.309, 0.8089, 0.4628], ["H", "1a", 0.3451, 0.7373, 0.6026], ["H", "1a", 0.3693, 0.8403, 0.9089], ["H", "1a", 0.4714, 0.7723, 0.0367], ["H", "1a", 0.4543, 0.4856, 0.543], ["H", "1a", 0.4522, 0.5778, 0.8265], ["H", "1a", 0.4568, 0.7981, 0.2938], ["H", "1a", 0.5407, 0.1288, 0.149], ["H", "1a", 0.5381, 0.9489, 0.5514], ["H", "1a", 0.5816, 0.9962, 0.3668], ["H", "1a", 0.6109, 0.9739, 0.8072], ["H", "1a", 0.6135, 0.0362, 0.9321], ["H", "1a", 0.63, 0.4067, 0.8871], ["H", "1a", 0.64, 0.6041, 0.8995], ["H", "1a", 0.6354, 0.1751, 0.804], ["H", "1a", 0.8686, 0.4854, 0.512], ["H", "1a", 0.8421, 0.7901, 0.0555], ["H", "1a", 0.9093, 0.7442, 0.5359], ["H", "1a", 0.8809, 0.0646, 0.0548], ["H", "1a", 0.9622, 0.0607, 0.3946], ["H", "1a", 0.9492, 0.9261, 0.6763], ["H", "1a", 0.9578, 0.1313, 0.671], ["H", "1a", 0.9691, 0.8084, 0.2354], ["H", "1a", 1.0094, 0.3667, 0.7936], ["O", "1a", 0.2188, 0.9693, 0.144], ["O", "1a", 0.6757, 0.897, 0.3987], ["O", "1a", 0.6984, 0.4652, 0.6676], ["O", "1a", 0.7094, 0.7179, 0.6835], ["O", "1a", 0.9643, 0.8257, 0.8894], ["O", "1a", 0.9948, 0.0808, 0.8881], ["N", "1a", 0.0956, 0.5847, 0.3339], ["N", "1a", 0.1649, 0.63, 0.148], ["N", "1a", 0.3791, 0.3668, 0.1273], ["N", "1a", 0.4212, 0.1848, 0.3015], ["N", "1a", 0.5928, 0.5657, 0.386], ["N", "1a", 0.6359, 0.6282, 0.1999], ["N", "1a", 0.7865, 0.2866, 0.4121], ["N", "1a", 0.9401, 0.2079, 0.2405], ["Cl", "1a", 0.2696, 0.2461, 0.4987], ["Cl", "1a", 0.9232, 0.3878, 0.0417]], "relaxed_in": "r²SCAN+rVV10", "starting_structure": "a measured one from the Crystallography Open Database"}, "values": {"electron_mass_mₑ": 16, "electron_masses_by_direction_mₑ": {"at 7° from a": 7.7, "at 13° from the normal to the ac plane": 19, "normal to the ab plane": "over 50"}, "electron_density_of_states_mass_mₑ": 8.2, "effective_density_of_conduction_states_at_300_K_per_cm3": 5.9e+20, "conduction_bottom_at": "Γ", "distance_to_the_next_conduction_band_eV": 0.16, "hole_mass_mₑ": 37, "hole_masses_by_direction_mₑ": {"at 4° from a": 18, "at 5° from the normal to the ab plane": 50, "at 15° from b": "over 50"}, "hole_density_of_states_mass_mₑ": 12, "effective_density_of_valence_states_at_300_K_per_cm3": 1e+21, "valence_top_at": "Γ", "distance_to_the_next_valence_band_eV": 0.04}, "ground_state": {"method": "r²SCAN+rVV10", "program": "dft", "energy_above_hull_meV_per_atom": 264, "magnetic_order": "none"}, "notes_on_the_results": {"notes": ["Electrons, whose edge lies at Γ: 7.71 mₑ at 7° from a, 19.2 at 13° from the normal to the ac plane and 3000 normal to the ab plane, with a harmonic mean of 16.5. Their density-of-states mass, with all bands and valleys, is 8.24 mₑ. At the edge's own wavevector, the next band lies 0.26 eV higher. Among the states within 0.1 eV of the edge, that vertical distance falls to about 0.16 eV.", "Holes, whose edge lies at Γ: 18.2 mₑ at 4° from a, 49.7 at 5° from the normal to the ab plane and 150 at 15° from b, with a harmonic mean of 36.8. Their density-of-states mass, with all bands and valleys, is 12.0 mₑ. At the edge's own wavevector, the next band lies 0.08 eV lower. Among the states within 0.1 eV of the edge, that vertical distance falls to about 0.04 eV."], "on_the_method": {"known_error": "We have no test on crystals of molecules or on bands as narrow as its electrons' and holes', whose masses depend strongly on the functional, and whose real carriers often hop as small polarons."}}, "run_times": {"this_property": ["r²SCAN+rVV10 single point with band energies, 4 runs (72 atoms, 18 k-points): from 47 s (bands at 62 k-points) to 6.9 min (bands at 320 k-points) on 16 vCPUs (Intel Xeon), summing to 11 min.", "BoltzTraP2, band interpolation and Boltzmann transport (72 atoms, 8 bands, 80 irreducible k-points): 4 s on 4 vCPUs (Intel Xeon).", "Together these used 3.0 vCPU-hours."]}}